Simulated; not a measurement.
{"material": "amorphous Ge₂₂Te₆₂Se₁₆", "family": "selector and phase-change alloys", "design": {"base": "Te", "second": "Se", "second_percent": 16, "third": "Ge", "third_percent": 22, "fourth": null, "fourth_percent": 0}, "nominal_atomic_percent": {"Ge": 22.0, "Se": 16.0, "Te": 62.0}, "method": "One cell of this glass, which learned potentials quenched from the melt and DFT then relaxed. One cell's values scatter about the glass's. The melts were cooled under a load, which was chosen to bring six trial glasses near their measured densities. So fast a quench leaves more disorder than a real glass has, and the composition may really crystallise or unmix. VASP then calculated the cells in r²SCAN+rVV10 at one k-point, without spin. A cell counts as relaxed if no force is over 0.15 eV/Å. A learned potential proposes how the ions follow a strain or a field, and directions in which it slides are pinned. That can leave one cell's modulus a fifth too high. The moduli are Voigt's averages, an upper bound. Neighbours are counted within 0.4 Å of the sum of their covalent radii but not across four-membered rings, and their means are over the atoms. The mean bond length averages each kind of bond's median. The formation energy is from the elements' crystals and molecules, whose runs had their own cutoff and k-meshes, with no correction. The electrons' responses are plain r²SCAN's. The spectrum is of independent electrons on a finer mesh, with the empty bands raised by HSE06's shift. Tauc's line is fitted where α is 100,000 to 400,000 per cm. The index is at 1550 nm, from that spectrum alone. The index leaves out the defects' absorption, below the Tauc gap or under 0.25 eV in r²SCAN. A nearly gapless cell's index can be a fifth from the others'.", "check_against_measurements": {"summary": "Against measurements on chalcogenide films and glasses, this method's mean error, and its root-mean-square error in a change, were: density 3% low and 4% (32 cases, and 1 with no value); Young's modulus 14% low and 20% (32 cases); index 7% high and 11% (18 cases); dielectric constant κ 4% high and 24% (8 cases, and 2 with no value); Tauc gap 22% low and 29% (27 cases). Over amorphous materials of all sorts, they were 1% high and 2% for 50 bond lengths, and 1% high and 13% for 53 coordination numbers. Between like materials the Tauc gap did no better than predicting no change. There were too few cases to judge dielectric constant κ. No formation energy or thermal conductivity was compared.", "properties": {"density": {"bar": "met", "least_change_taken_as_resolved": "10%"}, "Young's modulus": {"bar": "missed, with an error in a change of 20%, against a bar of 13% and 44% for predicting no change", "least_change_taken_as_resolved": "22%"}, "refractive index": {"bar": "missed, with an error in a change of 11%, against a bar of 3.5% and 22% for predicting no change", "least_change_taken_as_resolved": "13%"}, "mean bond length": {"bar": "missed, with an error in a change of 2.7% among films, against a bar of 2% and 22% for predicting no change", "least_change_taken_as_resolved": "4%"}, "mean coordination number": {"bar": "missed, with an error in a change of 13% (15% among films), against a bar of 10% and 69% for predicting no change", "least_change_taken_as_resolved": "17%"}}, "failed": {"Tauc gap, between like materials": "an error in a change of 29%, against a bar of 9% and 24% for predicting no change"}}, "atoms_in_the_cell": {"Ge": 22, "Se": 16, "Te": 62}, "density_g_per_cm3": 5.177, "youngs_modulus_gpa": 16.227, "mean_coordination": 2.44, "mean_bond_length_angstrom": 2.618, "formation_energy_ev_per_atom": 0.013, "static_dielectric_constant": 24.413, "refractive_index": 4.15, "tauc_gap_ev": 0.645, "bulk_modulus_gpa": 13.735, "shear_modulus_gpa": 6.226, "electronic_dielectric_constant": 14.026, "hse06_gap_between_levels_at_gamma_ev": 0.808, "failures": [], "structure_from_the_learned_potential": {"cubic_cell_side_angstrom": 15.11, "positions_angstrom": {"Ge": [[5.312, 14.054, 12.342], [3.165, 11.489, 6.069], [13.152, 12.732, 4.611], [7.626, 6.457, 4.575], [13.401, 5.586, 1.441], [2.06, 0.199, 7.384], [9.508, 11.718, 8.416], [7.923, 3.991, 1.939], [0.132, 10.227, 11.86], [9.54, 12.402, 1.397], [6.915, 9.796, 6.354], [12.619, 3.418, 8.289], [10.819, 4.462, 13.953], [5.394, 3.584, 1.831], [9.708, 7.689, 11.712], [14.065, 0.061, 6.994], [7.175, 11.543, 14.456], [5.104, 1.485, 9.62], [9.875, 5.244, 9.564], [12.343, 9.602, 9.87], [13.655, 7.476, 13.612], [7.644, 13.928, 10.344]], "Se": [[0.297, 14.957, 8.986], [0.087, 6.65, 0.286], [9.219, 12.772, 14.173], [13.267, 12.954, 6.961], [8.522, 7.183, 9.687], [8.181, 6.338, 2.257], [11.288, 10.209, 7.834], [13.948, 11.339, 10.188], [4.117, 10.045, 7.72], [5.853, 12.359, 10.729], [7.363, 0.192, 12.26], [10.888, 9.75, 11.748], [7.553, 10.478, 8.652], [0.702, 0.628, 5.477], [3.69, 13.614, 7.137], [9.827, 13.019, 10.403]], "Te": [[1.49, 10.149, 0.615], [3.971, 9.846, 2.01], [1.848, 10.553, 8.929], [0.349, 12.161, 3.546], [0.047, 0.321, 13.242], [13.678, 2.967, 1.564], [9.106, 8.212, 5.735], [4.07, 2.514, 3.866], [11.235, 5.455, 7.378], [12.586, 14.952, 3.44], [4.863, 6.215, 7.121], [5.171, 7.304, 4.556], [11.007, 0.453, 14.119], [7.54, 10.749, 1.794], [9.117, 2.766, 9.719], [12.119, 1.695, 6.421], [9.504, 14.74, 2.684], [4.404, 6.038, 1.503], [3.436, 0.466, 11.407], [3.276, 8.121, 13.242], [12.908, 2.679, 13.926], [14.77, 14.103, 1.405], [11.535, 10.711, 4.259], [9.389, 2.978, 3.857], [7.397, 12.19, 5.08], [11.249, 6.567, 0.369], [1.951, 0.719, 2.343], [13.908, 10.197, 14.08], [4.686, 7.706, 10.856], [8.537, 3.253, 14.634], [3.496, 2.342, 7.736], [13.044, 6.104, 3.963], [2.01, 2.506, 0.233], [14.626, 3.923, 4.534], [0.141, 2.459, 10.921], [3.638, 5.24, 10.128], [5.763, 0.276, 4.398], [13.571, 7.363, 9.316], [15.107, 4.036, 8.503], [11.819, 2.255, 10.513], [11.508, 5.74, 11.632], [6.972, 9.891, 12.412], [6.062, 3.781, 10.518], [1.685, 7.532, 4.563], [6.957, 0.13, 8.226], [4.903, 12.865, 14.59], [8.12, 7.71, 13.746], [6.836, 15.11, 1.896], [4.744, 2.316, 14.729], [12.832, 14.109, 12.601], [9.393, 13.471, 6.505], [1.452, 12.748, 14.639], [11.8, 11.125, 1.582], [2.441, 11.38, 11.594], [1.843, 5.011, 3.167], [2.056, 6.536, 7.047], [0.817, 10.381, 5.849], [0.442, 7.651, 11.341], [4.262, 11.983, 3.713], [3.797, 5.425, 13.924], [7.562, 4.032, 5.623], [0.145, 4.414, 12.901]]}}, "structure_relaxed_by_dft": {"cubic_cell_side_angstrom": 15.118, "positions_angstrom": {"Ge": [[5.377, 14.084, 12.428], [3.44, 11.696, 5.993], [13.079, 12.592, 4.622], [7.426, 6.467, 4.391], [13.298, 5.832, 1.447], [2.298, 14.999, 7.584], [9.491, 11.754, 8.364], [7.809, 4.18, 1.649], [0.101, 10.343, 11.757], [9.557, 12.369, 1.305], [6.999, 10.331, 6.213], [12.696, 3.195, 8.348], [10.774, 4.467, 13.991], [5.308, 3.654, 1.741], [9.792, 7.605, 11.682], [14.276, 14.868, 7.055], [7.272, 11.477, 14.317], [5.17, 1.5, 9.637], [9.93, 5.242, 9.472], [12.31, 9.635, 9.863], [13.574, 7.617, 13.536], [7.734, 13.977, 10.403]], "Se": [[0.422, 14.738, 9.094], [0.003, 6.724, 0.214], [9.339, 12.663, 14.059], [13.139, 12.791, 6.998], [8.724, 7.282, 9.554], [7.959, 6.547, 2.09], [11.135, 10.1, 7.833], [13.849, 11.406, 10.125], [4.735, 9.693, 6.221], [5.949, 12.425, 10.795], [7.43, 0.244, 12.314], [10.981, 9.66, 11.834], [7.402, 10.668, 8.539], [1.018, 0.01, 5.584], [4.047, 13.374, 7.596], [9.891, 12.959, 10.377]], "Te": [[1.644, 9.996, 0.669], [4.09, 10.03, 2.174], [2.537, 9.689, 9.091], [0.239, 11.862, 3.624], [0.019, 0.314, 13.742], [13.453, 3.224, 1.878], [8.687, 8.36, 5.65], [4.047, 2.683, 3.859], [11.38, 5.229, 7.307], [12.558, 14.819, 3.446], [4.884, 5.787, 7.019], [4.875, 6.868, 4.483], [11.176, 0.305, 14.559], [7.617, 10.643, 1.65], [9.016, 2.798, 9.55], [12.414, 1.498, 6.4], [9.427, 14.759, 2.562], [4.123, 6.006, 1.471], [3.491, 0.455, 11.442], [3.228, 8.309, 13.267], [12.848, 2.708, 14.204], [14.982, 13.872, 1.484], [11.375, 10.654, 4.225], [9.522, 3.233, 3.402], [7.344, 12.574, 4.885], [11.051, 6.575, 0.37], [1.981, 0.741, 2.454], [14.072, 10.268, 14.082], [4.613, 7.632, 10.868], [8.288, 3.666, 14.251], [3.52, 2.187, 7.714], [12.908, 6.739, 3.887], [1.869, 2.533, 0.338], [14.202, 4.476, 4.743], [0.192, 2.371, 11.117], [3.486, 5.151, 10.218], [5.712, 0.49, 4.565], [13.569, 7.428, 9.301], [0.008, 3.946, 8.794], [11.585, 2.143, 10.528], [11.531, 5.56, 11.624], [6.984, 9.816, 12.278], [6.04, 3.864, 10.467], [1.5, 7.758, 5.036], [7.087, 0.174, 8.265], [4.95, 12.716, 14.568], [8.016, 7.584, 13.559], [6.646, 15.078, 2.003], [4.527, 2.394, 14.658], [12.832, 14.248, 12.684], [9.466, 13.537, 6.464], [1.628, 12.653, 14.693], [11.793, 11.054, 1.554], [2.398, 11.457, 11.244], [1.539, 5.322, 3.564], [2.223, 6.599, 7.432], [1.14, 10.77, 6.765], [0.374, 7.699, 11.406], [4.012, 12.432, 3.512], [3.801, 5.558, 13.87], [7.756, 4.028, 5.319], [0.191, 4.39, 13.023]]}}, "run_times": ["melt and quench on a learned NEP in LAMMPS, and an anneal on PET-MAD-S 1.6, 6 runs (100 atoms): 943 to 1,347 s each on 4 vCPUs (AMD EPYC).", "r²SCAN+rVV10 relaxation in VASP, 6 runs (100 atoms): 855 to 2,391 s each on 16 vCPUs (AMD EPYC).", "r²SCAN response to a field in VASP, with no result, 2 runs: 107 to 4,224 s each on 16 vCPUs (AMD EPYC, Intel Xeon).", "r²SCAN+rVV10 elastic constants in VASP, 6 runs (100 atoms): 962 to 1,403 s each on 16 vCPUs (AMD EPYC, Intel Xeon).", "HSE06 levels in VASP, 4 runs (100 atoms): 222 to 270 s each on 16 vCPUs (AMD EPYC).", "r²SCAN optical spectrum in VASP, 4 runs (100 atoms): 768 to 1,183 s each on 16 vCPUs (AMD EPYC).", "r²SCAN response to a field in VASP, 2 runs (100 atoms): 3,089 to 5,108 s each on 16 vCPUs (AMD EPYC).", "r²SCAN+rVV10 force constants in VASP, 2 runs (100 atoms): 658 to 868 s each on 16 vCPUs (AMD EPYC)."]}